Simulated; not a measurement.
{"title": "F• breaking the Si–Si back bond of (*Si)₃SiF, on Si(111), with one H on each top Si atom", "sort": "a radical's attack on a back bond", "process": "chemical etching, by neutral molecules or atoms in a vacuum, with no ions, light or solvent", "equation": "(*Si)₃SiF + F(g) → (*Si)₂SiF₂ + *Si•", "notation": "A star marks an atom that is bound to the rest of the solid, a dot a dangling bond, and (g) one molecule or atom in the gas.", "surface": "Si(111), with one H on each top Si atom. On the reacting Si atom, F took the place of H.", "molecules": ["F, fluorine atom"], "series": [{"series": "A radical breaks one of a surface atom's bonds (the etchant: F; the atom's end groups: F; the atom's bonds to the solid: 3; the atom that the radical attacks: the reacting one; the kind of bond: one to the solid)", "what_changes": "the surface and its site, and where an atom has unlike bonds the one that breaks", "here": "Si(111), with one H on each top Si atom; site 1; (*Si)₃SiF; bond to *Si (a back bond)"}, {"series": "A radical breaks one of a surface atom's bonds (the etchant: F; the surface: Si(111), with one H on each top Si atom; the site: 1; the atom's end groups at first: F; the atom that the radical attacks: the reacting one; the kind of bond: one to the solid; the earlier steps' gas: HF)", "what_changes": "the number of earlier steps on that atom", "here": "0, (*Si)₃SiF, bond to *Si (a back bond)"}, {"series": "A radical breaks one of a surface atom's bonds (the etchant: X; the surface: Si(111), with one H on each top Si atom; the site: 1; the bond: to *Si (a back bond); the atom's end groups: X; the atom's bonds to the solid: 3; the atom that the radical attacks: the reacting one)", "what_changes": "the halogen X", "here": "F"}], "method": {"slab": "The slab was cut from the bulk crystal, with 3 bilayers and an H-capped back. The lowest bilayer and its H are held. For this record DFT relaxed all but the 27 held atoms of the slab's 72 (Si₅₄H₁₇F), in a periodic cell of 11.53 by 11.53 Å at 120° (1.15 nm²) that is 25 Å high.", "dft": "Plane-wave PAW DFT, with a cutoff of 570 eV (around which the plane waves fade out), a 2×2 mesh of k-points shifted from Γ by 0.5 and 0.5 of a step, Gaussian smearing of 0.01 eV and a dipole correction. Each gas is one molecule in a box, at the same cutoff. Structures were converged on r²SCAN+rVV10's own forces, to 0.03 eV/Å unless a doubt says otherwise, by our optimiser, in which a learned potential only chooses the next point. Each energy is then a single point with a search for lower electronic states, magnetic ones included. The values in HSE06-D3(BJ), rev-vdW-DF2 and RPBE are such single points on r²SCAN+rVV10's structures, and not those methods' own minima or saddles. RPBE has no dispersion term, so can put a state that dispersion binds, as it does a large adsorbed molecule, far too high.", "search": "Paths were searched with the potential PET-MAD (PET-MAD-S 1.6, learned from r²SCAN without spin), with D3(BJ) added. From 3 choices of reacting atoms it relaxed 99 poses with the bonds half made, tried to climb from 9 of them to saddles, and drove the bonds from 26 other starts, and found 7 paths, repeats included. 4 of the lowest paths were then tried in DFT. The record gives one that runs downhill from the gas if there is one, and otherwise the lowest, preferring those without side reactions. Each saddle has a negative curvature in DFT, and was followed down on both sides. A lower path, or another reaction altogether, may exist. Any barrier between the gas and the path's start wasn't searched for in DFT. Beside those counts, a second search from 25 new starts, with another learned potential, offered DFT two further paths. The path that is given came from it. Paths that begin after some other reaction were refused. That was so for 23 of the first search's tries, so another reaction may come first. The lowest product was also sought by a second search, from new starts. Products with no other broken bond were also sought from every side of the bond. In a further try DFT led the etchant to the bond along 5 open lines, which PET-MAD had helped to choose. On a line, one of the etchant's atoms was held near points 0.2 Å apart while the rest relaxed roughly, and was then let go. Saddles were sought freely from the humps of any line that ended as asked. Of 5 starts, 2 gave the step's new bonds with no other change, and 3 took the etchant to another atom or bond. That gave no whole path that could be used.", "zero_point_terms": "They are harmonic, from the vibrations of 11 atoms at and around the reacting bonds, with all the others held.", "warnings": "The optimiser's points go through the program's interface for dynamics, which can warn of a trajectory's energy whenever the search jumps to an unrelated structure. A real change of electronic state at a given structure shows against its single point, and is then listed as a doubt."}, "known_errors": ["For five abstractions of H from silanes and germane by H or Br atoms in the gas, whose measured activation energies are 0.03 to 0.22 eV, r²SCAN+rVV10 and HSE06-D3(BJ) gave no barrier, and CCSD(T) on r²SCAN+rVV10's paths was 67% too low, so all missed our mark. The highest step of one atom's removal didn't predict the measured activation energies of eight whole etches of Si and SiO₂, and missed our mark. Three of those, all by halogens or their atoms, had a stage for which no path to a stable product was found, and the other five were off by 0.8 eV on average (about 80%).", "In a random 44 steps with a whole barrier, a harder search from another seed moved that by a mean 0.04 eV (3%), and lowered no highest saddle by over 0.05 eV, but in two it found only a barrier 0.3 or 0.5 eV (5 or 48%) higher. Of eight with a partial or stray path, it lowered one by 1.05 eV (75% of those barriers' mean). Of 11 with no barrier, it gave a saddle in one. ", "Energies are electronic ones, extrapolated to no smearing, with no zero-point, thermal or entropy terms and no spin–orbit coupling. They hold for this slab and coverage, and the slab's size wasn't varied for this case."], "doubts": ["Semilocal DFT spreads an unpaired electron too widely, which usually lowers a radical's barriers, and can remove them.", "Some of these results are doubtful; see the notes after them."], "reacting_bonds": {"mechanism_searched": "The radical binds to the reacting Si atom, and the bond parts. An attack on the bond's other atom is another step.", "site_and_mechanism": "directly", "bonds_to_form": ["Si46–F73"], "bonds_to_break": ["Si46–Si43"]}, "outcome": "Two saddles were found on the path. The etchant first binds elsewhere (Si47–F73), so the path starts from there. One line along which DFT led the etchant ended with the step's bonds made and parted, but only after the etchant had bound to another atom and been led on from there.", "values": [{"quantity": "barrier, from where the etchant first binds", "definition": "The energy of saddle 1 less that of the path's start. It's the path's largest rise from a minimum to a later saddle.", "eV": {"r²SCAN+rVV10": 0.52, "HSE06-D3(BJ)": 0.67, "rev-vdW-DF2": 0.44, "RPBE": 0.51}, "agreement": "The slab's 3 methods with dispersion span 0.23 eV, or 44% of r²SCAN+rVV10's value.", "zero_point_term_to_add_eV": {"r²SCAN+rVV10": -0.03}}, {"quantity": "saddle's energy from the gas", "definition": "The energy of saddle 1 less that of the reactants apart. It's negative where the saddle lies below the gas's level.", "eV": {"r²SCAN+rVV10": -2.7, "HSE06-D3(BJ)": -2.19, "rev-vdW-DF2": -3.07, "RPBE": -2.51}, "agreement": "The slab's 3 methods with dispersion agree on the sign, and span 0.88 eV, or 33% of r²SCAN+rVV10's value. RPBE, without dispersion, has the same sign as r²SCAN+rVV10.", "zero_point_term_to_add_eV": {"r²SCAN+rVV10": 0.03}}, {"quantity": "reverse barrier, for a part of the step", "definition": "The energy of saddle 1 less that of intermediate 1. It's the largest such rise on the way back from the path's end. Each method takes its own largest such value, among the sound states that it calculated, so in HSE06-D3(BJ) it's from the path's end to saddle 1.", "eV": {"r²SCAN+rVV10": 0.85, "HSE06-D3(BJ)": 1.1, "rev-vdW-DF2": 0.71, "RPBE": 0.72}, "agreement": "The slab's 3 methods with dispersion span 0.39 eV, or 46% of r²SCAN+rVV10's value.", "zero_point_term_to_add_eV": {"r²SCAN+rVV10": -0.02}}, {"quantity": "reaction energy", "definition": "The energy of the path's end less that of the reactants apart. It's negative where the step releases energy. The product is the minimum in which this path ends, and may not be the lowest.", "eV": {"r²SCAN+rVV10": -3.54, "HSE06-D3(BJ)": -3.29, "rev-vdW-DF2": -3.65, "RPBE": -3.12}, "agreement": "The slab's 3 methods with dispersion agree on the sign, and span 0.36 eV, or 10% of r²SCAN+rVV10's value. RPBE, without dispersion, has the same sign as r²SCAN+rVV10.", "zero_point_term_to_add_eV": {"r²SCAN+rVV10": 0.06}}], "notes": ["A separate search over sites and conformers found no product of this equation alone that lies more than 0.05 eV below this path's.", "HSE06-D3(BJ)'s values are less sure, since the program warned of the path's start and intermediate 1 (dispersion reference change)."], "states": {"about": "All of these are r²SCAN+rVV10's, unless a key names another method. An atom's number is its place in the cell, and a bonded neighbour is any atom within about 1.3 times the sum of the covalent radii, which at a saddle can be a mere contact. Energies count from the surface before the step, with any arriving gas far away. An imaginary wavenumber is from DFT's curvature along a direction that the optimiser's model gave, so its size is a lower limit. Stiff vibrations are the harmonic ones above 1300 cm⁻¹, of the atoms around the reacting bonds alone. Bader's charges are left out where their basins were doubtful, and on a slab with covalent bonds between like atoms, where their signs can mislead. Löwdin's are on another scale, and are too positive by the electrons that their orbitals miss, as their mean shows. Atoms' moments are Hirshfeld's. A slab's gap and edges are those of the whole thin slab at its k-points, surface states and underside included, so they aren't the material's own. Those points omit Γ, so they can overstate even the slab's gap, and serve only to compare states. The dipole is the whole cell's, and is positive where its positive end is on top.", "in_order": [{"state": "the surface before the step", "is": "a minimum", "lengths_Å": {"Si46–Si43": 2.35}, "stiff_vibrations_per_cm": [2151, 2153], "bonded_neighbours_Å": {"Si43": "Si47 2.35, Si52 2.35, Si46 2.35, Si28 2.35", "Si46": "F72 1.62, Si37 2.35, Si45 2.35, Si43 2.35"}, "loewdin_charges_e": {"Si43": -0.02, "Si46": 0.7, "mean of all atoms": 0.04}, "gap_eV": {"r²SCAN+rVV10": 1.41, "HSE06-D3(BJ)": 1.84}, "band_edges_from_the_vacuum_eV": {"r²SCAN+rVV10": {"highest_filled": -5.24, "lowest_empty": -3.83}, "HSE06-D3(BJ)": {"highest_filled": -5.48, "lowest_empty": -3.65}}, "dipole_e_Å": -0.13}, {"state": "the arriving gas", "is": "an atom of F", "bonded_neighbours_Å": {"F73": "none"}, "loewdin_charges_e": {"F73": 0.0, "mean of all atoms": 0.0}, "moments_muB": {"molecule": 1.0, "F73": 1.0}}, {"state": "the path's start", "is": "a minimum", "energy_eV": -3.22, "lengths_Å": {"Si46–F73": 3.57, "Si46–Si43": 2.33}, "stiff_vibrations_per_cm": [2086, 2172], "bonded_neighbours_Å": {"Si43": "Si28 2.32, Si46 2.33, Si52 2.35, Si47 2.86", "Si46": "F72 1.61, Si43 2.33, Si37 2.35, Si45 2.36", "F73": "Si47 1.63"}, "loewdin_charges_e": {"Si43": -0.03, "Si46": 0.71, "F73": -0.48, "mean of all atoms": 0.04}, "gap_eV": {"r²SCAN+rVV10": 0.0, "HSE06-D3(BJ)": 0.0}, "dipole_e_Å": -0.3, "other_bonds_since_the_reactants": "Si47–F73 formed"}, {"state": "saddle 1", "is": "a saddle", "energy_eV": -2.7, "lengths_Å": {"Si46–F73": 2.13, "Si46–Si43": 2.34}, "angles_deg": {"Si43–Si46–F73": 74}, "imaginary_wavenumber_per_cm": 267, "stiff_vibrations_per_cm": [2159, 2162], "bonded_neighbours_Å": {"Si43": "Si52 2.33, Si28 2.33, Si46 2.34, Si47 2.37", "Si46": "F72 1.61, F73 2.13, Si43 2.34, Si37 2.37, Si45 2.49", "F73": "Si47 1.93, Si46 2.13"}, "loewdin_charges_e": {"Si43": -0.02, "Si46": 0.85, "F73": -0.52, "mean of all atoms": 0.04}, "gap_eV": {"r²SCAN+rVV10": 0.0, "HSE06-D3(BJ)": 0.0}, "dipole_e_Å": -0.36, "other_bonds_since_the_reactants": "Si47–F73 formed"}, {"state": "intermediate 1", "is": "a minimum", "energy_eV": -3.54, "lengths_Å": {"Si46–F73": 1.64, "Si46–Si43": 2.36}, "stiff_vibrations_per_cm": [2155, 2175], "bonded_neighbours_Å": {"Si43": "Si52 2.34, Si46 2.36, Si28 2.36, Si47 2.37", "Si46": "F72 1.62, F73 1.64, Si43 2.36, Si37 2.39, Si45 2.84", "F73": "Si46 1.64"}, "loewdin_charges_e": {"Si43": -0.04, "Si46": 1.1, "F73": -0.5, "mean of all atoms": 0.04}, "gap_eV": {"r²SCAN+rVV10": 0.0, "HSE06-D3(BJ)": 0.0}, "dipole_e_Å": -0.26}, {"state": "saddle 2", "is": "a saddle", "energy_eV": -3.28, "lengths_Å": {"Si46–F73": 1.64, "Si46–Si43": 2.58}, "angles_deg": {"Si43–Si46–F73": 80}, "imaginary_wavenumber_per_cm": 102, "stiff_vibrations_per_cm": [2156, 2177], "bonded_neighbours_Å": {"Si43": "Si52 2.34, Si28 2.34, Si47 2.37, Si46 2.58", "Si46": "F73 1.64, F72 1.64, Si37 2.35, Si45 2.55, Si43 2.58", "F73": "Si46 1.64"}, "loewdin_charges_e": {"Si43": 0.01, "Si46": 1.07, "F73": -0.48, "mean of all atoms": 0.04}, "moments_muB": {"cell": 1.0, "Si43": 0.17, "Si45": 0.16, "Si46": 0.11}, "gap_eV": {"r²SCAN+rVV10": 0.13, "HSE06-D3(BJ)": 0.44}, "dipole_e_Å": -0.27}, {"state": "the path's end", "is": "a minimum", "energy_eV": -3.54, "lengths_Å": {"Si46–F73": 1.61, "Si46–Si43": 3.09}, "stiff_vibrations_per_cm": [2163, 2165], "bonded_neighbours_Å": {"Si43": "Si28 2.31, Si52 2.33, Si47 2.33", "Si46": "F73 1.61, F72 1.62, Si37 2.36, Si45 2.36", "F73": "Si46 1.61"}, "loewdin_charges_e": {"Si43": 0.04, "Si46": 1.15, "F73": -0.47, "mean of all atoms": 0.04}, "moments_muB": {"cell": -1.0, "Si43": -0.44}, "gap_eV": {"r²SCAN+rVV10": 0.87, "HSE06-D3(BJ)": 1.18}, "dipole_e_Å": -0.2}]}, "structures": {"about": "Positions in Å of the reacting groups and the atoms that hold them, with the vacuum along +z. The minima and saddles are r²SCAN+rVV10's. The slab is periodic in its plane, so two bonded atoms may be printed a cell apart.", "the path's start": "Si28 1.93 5.55 11.40; Si37 5.79 5.56 13.78; Si43 1.93 5.62 13.72; Si45 3.83 2.26 13.75; Si46 3.82 4.50 14.50; Si47 1.90 8.17 15.01; Si52 0.02 4.50 14.53; F72 3.81 4.45 16.11; F73 1.83 6.98 16.12", "saddle 1": "Si28 1.90 5.54 11.39; Si37 5.77 5.57 13.81; Si43 1.84 5.50 13.72; Si45 3.89 2.30 13.78; Si46 3.78 4.62 14.68; Si47 2.15 7.60 14.78; Si52 -0.06 4.42 14.53; F72 3.83 4.10 16.20; F73 3.44 6.47 15.68", "saddle 2": "Si28 1.94 5.53 11.42; Si37 5.82 5.57 13.79; Si43 1.97 5.48 13.76; Si45 3.81 2.27 13.77; Si46 4.06 4.52 14.94; Si47 1.93 7.72 14.52; Si52 0.03 4.43 14.53; F72 4.80 3.59 16.06; F73 3.51 5.54 16.09", "the path's end": "Si28 1.92 5.55 11.35; Si37 5.79 5.57 13.82; Si43 1.89 5.57 13.66; Si45 3.84 2.19 13.82; Si46 4.30 4.17 15.00; Si47 1.96 7.73 14.51; Si52 0.05 4.43 14.51; F72 5.27 3.62 16.18; F73 3.19 4.82 15.98"}, "notes_on_the_results": {"doubts": ["One of the potential's lowest adsorbed complexes reacted as DFT relaxed it, by this step or another, so there may be a way with no barrier.", "In the path's start, saddle 1 and intermediate 1 the total moment doesn't fit the number of electrons, since levels are partly filled over the k-points. That is no true spin state of one reacting site.", "The program warned of the electronic state or energy of saddle 2 (changed spin)."]}, "run_times": ["r²SCAN+rVV10 relaxation, with the learned potential PET-MAD choosing the steps, 8 runs (72 to 73 atoms): 26 to 451 s each on 16 vCPUs (AMD EPYC, Intel Xeon).", "r²SCAN+rVV10 single point, with a search for lower electronic states, 13 runs (72 to 73 atoms): 39 to 240 s each on 16 vCPUs (AMD EPYC, Intel Xeon).", "search for the step's paths with the learned potential PET-MAD and D3(BJ) (73 atoms): 1,984 s on 16 vCPUs (Intel Xeon).", "starts for a second search with the learned potential PET-MAD and D3(BJ) (73 atoms): 185 s on 8 vCPUs (AMD EPYC).", "searches for saddles and their ends with a learned potential, and not DFT (73 atoms): 17 s on one shared H100.", "single points on a second search's paths with the learned potential PET-MAD and D3(BJ) (73 atoms): 93 s on 4 vCPUs (AMD EPYC).", "r²SCAN+rVV10 relaxation of a molecule in the DFT code, with the learned potential PET-MAD choosing the steps (1 atoms): 19 s on 8 vCPUs (AMD EPYC).", "r²SCAN+rVV10 single point of a molecule in the DFT code, with a search for lower electronic states (1 atoms): 22 s on 8 vCPUs (AMD EPYC).", "r²SCAN+rVV10 search for saddles and their ends in the DFT code, with the learned potential PET-MAD choosing the steps (73 atoms): 5,292 s on 16 vCPUs (AMD EPYC).", "search for the lowest product with the learned potential PET-MAD and D3(BJ) (73 atoms): 109 s on 16 vCPUs (AMD EPYC).", "first guesses at the step's saddles with the learned potential PET-MAD and D3(BJ) (73 atoms): 125 s on 16 vCPUs (Intel Xeon).", "relaxations with a learned potential, and not DFT (73 atoms): 17 s on one shared H100.", "checks of the proposed structures with the learned potential PET-MAD and D3(BJ) (73 atoms): 22 s on 8 vCPUs (AMD EPYC).", "rev-vdW-DF2 single point of a molecule in the DFT code, with a search for lower electronic states (1 atoms): 17 s on 8 vCPUs (AMD EPYC).", "RPBE single point of a molecule in the DFT code, with a search for lower electronic states (1 atoms): 8 s on 8 vCPUs (AMD EPYC).", "HSE06-D3(BJ) single point of a molecule in the DFT code, with a search for lower electronic states (1 atoms): 10 s on 8 vCPUs (AMD EPYC).", "rev-vdW-DF2 single point, with a search for lower electronic states (72 atoms): 33 s on 16 vCPUs (AMD EPYC).", "RPBE single point, with a search for lower electronic states (72 atoms): 32 s on 16 vCPUs (AMD EPYC).", "HSE06-D3(BJ) single point, with a search for lower electronic states (72 atoms): 19 s on one H200.", "rev-vdW-DF2 single points on 5 structures in the DFT code, with a search for lower electronic states (73 atoms): 283 s on 16 vCPUs (AMD EPYC).", "RPBE single points on 5 structures in the DFT code, with a search for lower electronic states (73 atoms): 232 s on 16 vCPUs (AMD EPYC).", "HSE06-D3(BJ) single points on 5 structures in the DFT code, with a search for lower electronic states (73 atoms): 65 s on one H200.", "r²SCAN+rVV10 force constants by finite differences in the DFT code, 6 runs (72 to 73 atoms): 777 to 1,547 s each on 16 vCPUs (AMD EPYC, Intel Xeon).", "r²SCAN+rVV10 force constants by finite differences in the DFT code (1 atoms): 24 s on 8 vCPUs (AMD EPYC).", "search for open lines to the bond with the learned potential PET-MAD and D3(BJ) (73 atoms): 541 s on 16 vCPUs (AMD EPYC).", "r²SCAN+rVV10 search for a direct attack in the DFT code, with the learned potential PET-MAD choosing the steps, 5 runs (73 atoms): 1,308 to 6,920 s each on 16 vCPUs (AMD EPYC, Intel Xeon).", "search for an intact product with the learned potential PET-MAD and D3(BJ) (73 atoms): 242 s on 16 vCPUs (AMD EPYC)."]}